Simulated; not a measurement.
{"step": "HCOOH* → CHOH* + O*", "covered_by": "acac*, 2 in the cell, or 1.3 a nm²", "abbreviations": {"acac": "acetylacetonate, C5H7O2"}, "face": "Rh(111)", "about": "Part of a network of reactions for the thermal atomic layer deposition of Rh on itself. The slab was cut from the crystal at rev-vdW-DF2's lattice (a = 3.811 Å), and is 6.6 Å thick, with its lowest 50% of atoms held. In rev-vdW-DF2's tests of this slab with Cl, CO and an adatom, a finer k-mesh than the energies' moved an energy of adsorption by up to 0.01 eV (0.6%), a wider cell (where the site was the same) by 0.04 eV (2.1%), and more held layers by 0.06 eV (3.0%), where the percentages are of those energies' mean size. The clean slab has no moment in rev-vdW-DF2, but r²SCAN+rVV10 has a magnetic state that is 3 meV an atom lower, which isn't used.", "method": "Plane-wave PAW DFT in our DFT code. rev-vdW-DF2 made the structures and vibrations, from starts that learned potentials proposed, and r²SCAN+rVV10, optB88-vdW and RPBE are single points on those structures. optB88-vdW is close kin to rev-vdW-DF2, so their agreement shows little. RPBE has no dispersion, so it binds large fragments too weakly, to the slab and to each other. A star marks what is adsorbed. Energies are electronic, with no zero-point energy unless they say so. PET-MAD ran with D3 dispersion. The slab is Rh100, with its lowest 50 atoms held, in a cell of 1.57 nm² by 25 Å, with a dipole correction. Its k-mesh is 2×2 shifted for structures and 3×3 for energies, which are extrapolated from a Gaussian smearing of 0.2 eV. Each energy had a search for lower electronic states. rev-vdW-DF2's also tested for a magnet, and the other methods have spin only where it found one. In a bond or a structure the slab's atoms are marked (s) and the layer's (l), and z is from the slab's highest atom under the layer alone. Atoms count as bonded within 1.22 times the sum of their covalent radii plus 0.1 Å, and hollows of different stacking aren't told apart. Wavenumbers are with the slab held still, so by the reduced mass the stretch of a bond to one of its atoms is too low, by up to about half where that atom is much the lighter. The layer is held still too, so the stretch of a heavy atom's bond to one of its light atoms can be several times too low. The layer's copies are spectators, and whatever the equation names is added to them. Every structure has that same count, which stay whole on the slab but are arranged anew, and its energy is taken against the layer alone, as its own search arranged it, which needn't be the lowest way. What is added can squeeze the spectators into the rest of a small cell, which can cost more than on a wide face at this coverage. Only a metal atom that is added, bare or in a complex, may bond to spectators, and not if one of its ligands is their like. Any other bond to one counts as another species, and so as another step. Whether such a layer would form, or last at a process's temperature, isn't tested here. Each reactant and product is at its lowest found, in a cell of its own with the whole layer.", "the_layer_alone_in_rev-vdW-DF2": {"copies_by_their_bonds": {"C to 1 Rh (×3); O to 1 Rh; O to 2 Rh": 2}}, "search": "The learned potential PET-MAD began 18 scans and 40 guesses with the bonds half made, tried tops in 64 further arrangements of the spectators, and refined the lowest. DFT tried 3 of its lowest paths, and a lower one may exist. Moves between sites, of the spectators too, are taken to be faster than the step.", "known_errors": ["Against 15 barriers of small molecules on Ru, Rh, Ir and NiAl, derived from measurements (three are those of functionals that match molecular beams, one of them RPBE), the mean absolute error was 0.41 eV (46% of the mean size) in rev-vdW-DF2, 0.50 (55%) in r²SCAN+rVV10, 0.35 (39%) in optB88-vdW and 0.16 (18%) in RPBE. On average rev-vdW-DF2 put the 7 from the gas 0.56 eV (77%) too low, the 5 splittings on the surface 0.29 eV (31%) too low and the 3 recombinations 0.28 eV (22%) too high. In rev-vdW-DF2, 29 differences between them of over 0.2 eV (0.87 on average) were 58% off, and 86% had the right sign. So rev-vdW-DF2 missed our pass mark (0.2 eV and 25%, with differences under 50% off and 85% right in sign). RPBE met it. Trends between faces are barely tested. No measured case had a halogen, a precursor or a large ligand, or was on Mo or a silicide.", "That check is of clean faces. Among spectators only two values were checked, water's binding among O on Ru and CO's barrier to burning among O on Rh (with 0.44 of a layer, against the measured 0.5), and the mean absolute error was 0.18 eV (20% of the mean size) in rev-vdW-DF2, 0.33 (37%) in r²SCAN+rVV10, 0.18 (21%) in optB88-vdW and 0.27 (30%) in RPBE. These are too few for a pass.", "A lower arrangement may exist. A fragment that is no step's reactant has seldom had such a start.", "Of 161 random states and tops on covered faces, a search twice as long from another seed found one lower by over 0.1 eV for 29 (18%), by 1.12 eV at most, and only a higher one for 25. It found one for 1 of the 2 that had none.", "In 14 random cases with no spin in the narrower cells, VASP's r²SCAN+rVV10 gave the saddles' heights over their two ends within 0.008 eV of this program's on average (1.0% of their mean size), and 0.04 eV at worst."], "outcome": "The top is a saddle that was converged on DFT's forces, with a negative curvature along its mode. DFT relaxations from its two sides gave the structures before and after it. Those could stop at 0.05 eV/Å, so either may be a shelf and no true minimum.", "top_above_the_reactants_eV": {"covered": {"rev-vdW-DF2": 1.03, "r²SCAN+rVV10": 1.06, "optB88-vdW": 1.05, "RPBE": 1.17, "range": "0.14 eV, 13% of their mean size (0.03 eV without RPBE)"}}, "top_above_the_free_molecule_eV": {"covered": {"rev-vdW-DF2": 0.2, "r²SCAN+rVV10": 0.01, "optB88-vdW": 0.16, "RPBE": 1.22, "range": "1.21 eV, 304% of their mean size (0.19 eV without RPBE)", "signs": "too near zero to tell"}, "clean": {"rev-vdW-DF2": 0.29, "r²SCAN+rVV10": 0.11, "optB88-vdW": 0.27, "RPBE": 1.21}}, "top_above_the_products_eV": {"covered": {"rev-vdW-DF2": 1.03, "r²SCAN+rVV10": 1.12, "optB88-vdW": 0.96, "RPBE": 0.89, "range": "0.23 eV, 23% of their mean size (0.16 eV without RPBE)"}, "clean": {"rev-vdW-DF2": 0.84, "r²SCAN+rVV10": 0.92, "optB88-vdW": 0.81, "RPBE": 0.82}}, "reaction_energy_eV": {"covered": {"rev-vdW-DF2": 0.0, "r²SCAN+rVV10": -0.06, "optB88-vdW": 0.09, "RPBE": 0.28, "range": "0.34 eV, 316% of their mean size (0.15 eV without RPBE)", "signs": "differ"}}, "rise_of_the_top_from_the_clean_face_eV": {"rev-vdW-DF2": -0.09, "r²SCAN+rVV10": -0.09, "optB88-vdW": -0.11, "RPBE": 0.01, "range": "0.12 eV, of values near zero (0.02 eV without RPBE)", "signs": "too near zero to tell"}, "rates": {"about": "By transition-state theory, at kT/h over the highest in free energy of the top and the two sides, with no tunnelling, diffusion or count of equivalent paths. Where two fragments meet, a constant is per site, and is to be multiplied by both coverages. The adsorbate's atoms vibrate harmonically on a rigid slab, with imaginary modes and those under 50 cm⁻¹ raised to that, which understates the entropy of what is loosely bound. They leave out the layer's own vibrations and the entropy of its arrangements.", "°C": [200, 300, 400], "forward": {"rev-vdW-DF2_zero_point_change_to_the_top_eV": -0.03, "rev-vdW-DF2_prefactor_over_the_top_at_300_°C_per_s": "7.9e+11", "log10_rate_constant_per_s": {"rev-vdW-DF2": [1.2, 3.1, 4.4], "r²SCAN+rVV10": [0.8, 2.8, 4.2], "optB88-vdW": [1.0, 2.9, 4.3], "RPBE": [-0.3, 1.9, 3.4], "range": [1.5, 1.2, 1.0], "range_without_RPBE": [0.4, 0.3, 0.2]}}, "backward": {"rev-vdW-DF2_zero_point_change_to_the_top_eV": 0.05, "rev-vdW-DF2_prefactor_over_the_top_at_300_°C_per_s": "1.1e+13", "log10_rate_constant_per_s": {"rev-vdW-DF2": [1.5, 3.5, 5.0], "r²SCAN+rVV10": [0.6, 2.8, 4.3], "optB88-vdW": [2.3, 4.2, 5.5], "RPBE": [3.1, 4.8, 6.1], "range": [2.5, 2.0, 1.8], "range_without_RPBE": [1.7, 1.4, 1.2]}}, "from_the_gas": {"about": "Of an ideal gas that is trapped at every collision, and then either leaves or takes this step, on 15 sites a nm². It assumes a free way to where the path begins, which may be a ready hole in the layer, so the real chance may be orders of magnitude lower.", "collisions_per_site_and_s_at_10_Pa": [12000.0, 11000.0, 10000.0], "log10_chance_per_collision_if_the_way_in_is_free": {"rev-vdW-DF2": [-6.9, -6.5, -6.1], "r²SCAN+rVV10": [-4.9, -4.8, -4.7], "optB88-vdW": [-6.5, -6.1, -5.8], "RPBE": [-17.8, -15.4, -13.8], "range": [12.9, 10.6, 9.1], "range_without_RPBE": [2.0, 1.7, 1.4]}}}, "in_rev-vdW-DF2": {"apart": {"HCOOH*": "O to 1 Rh", "CHOH*": "C to 3 Rh; H to 1 Rh", "O*": "O to 3 Rh"}, "along_the_path": {"before": {"eV_against_the_top_on_the_structures_mesh": -0.73, "parting_O1–C2_Å": 1.37, "bonded": "O to 2 Rh; C to 1 Rh"}, "top": {"eV_against_the_top_on_the_structures_mesh": 0.0, "parting_O1–C2_Å": 2.01, "bonded": "O to 2 Rh; C to 1 Rh"}, "after": {"eV_against_the_top_on_the_structures_mesh": -0.72, "parting_O1–C2_Å": 3.16, "bonded": "O to 3 Rh; C to 1 Rh"}}, "at_the_top": {"bonds_to_the_slab_Å": {"O1–Rh(s)": [2.0, 2.01], "C2–Rh(s)": [1.97]}, "own_bonds_Å": {"C2–H3": 1.1, "C2–O4": 1.32, "O4–H5": 1.0}, "bader_charge_e": -0.53, "bader_charges_e": {"O1": -0.75, "C2": 0.66, "H3": 0.07, "O4": -1.11, "H5": 0.6}, "work_function_eV": {"the_layer_alone": 4.63, "with_it": 4.67}, "wavenumbers_cm-1": "400i 114 137 257 296 369 489 519 653 936 1175 1248 1337 2977 3226", "to_the_nearest_spectators_Å": ["H5–O(l) 1.90", "C2–H(l) 3.21"], "structure_Å": "O1 0.00 0.00 1.32; C2 1.62 -1.05 1.86; H3 2.04 -0.20 2.41; O4 1.14 -1.94 2.71; H5 0.71 -2.71 2.26; Rh(s) -0.49 -1.24 -0.18; Rh(s) 0.86 1.05 -0.14; Rh(s) 2.20 -1.32 0.00; O(l) -0.58 -3.93 1.57; H(l) 4.77 -0.96 2.50"}}, "notes": ["Some of the clean face's values are from a cell of another width."], "doubts": ["The barrier to getting through the layer from the gas has no estimate here, and may be what limits this step."], "run_times": ["a search for a fragment's layers with the learned potential PET-MAD (226 atoms): 5,466 s on 16 vCPUs (AMD EPYC).", "anneals by molecular dynamics, and relaxations with a learned potential, and not DFT (128 atoms): 128 s on one shared H100.", "relaxations with a learned potential, and not DFT (128 atoms): 2 s on one shared H100.", "rev-vdW-DF2 relaxation of a slab in our DFT code, 4 runs (128 atoms): 183 to 239 s each on 16 vCPUs (AMD EPYC).", "rev-vdW-DF2 single point on a slab in our DFT code, with a search for lower electronic states, 4 runs (128 to 133 atoms): 55 to 999 s each on 16 vCPUs (AMD EPYC).", "a search for a fragment's poses with the learned potential PET-MAD (105 atoms): 525 s on 16 vCPUs (AMD EPYC).", "a search for a step's saddles with the learned potential PET-MAD, 2 runs (105 to 133 atoms): 1,933 to 2,226 s each on 16 vCPUs (Intel Xeon).", "a search for a fragment's poses among spectators with the learned potential PET-MAD (133 atoms): 1,250 s on 16 vCPUs (Intel Xeon).", "rev-vdW-DF2 search for a saddle and its ends in our DFT code, with the learned potential PET-MAD choosing the steps (133 atoms): 1,636 s on 16 vCPUs (AMD EPYC).", "r²SCAN+rVV10 single point on a slab in our DFT code, with a search for lower electronic states, 2 runs (128 to 133 atoms): 434 to 1,332 s each on 16 vCPUs (AMD EPYC, Intel Xeon).", "optB88-vdW single point on a slab in our DFT code, with a search for lower electronic states, 2 runs (128 to 133 atoms): 114 to 456 s each on 16 vCPUs (AMD EPYC, Intel Xeon).", "RPBE single point on a slab in our DFT code, with a search for lower electronic states, 2 runs (128 to 133 atoms): 87 to 96 s each on 16 vCPUs (AMD EPYC).", "rev-vdW-DF2 force constants of an adsorbate by finite differences in our DFT code (133 atoms): 2,175 s on 16 vCPUs (Intel Xeon)."]}